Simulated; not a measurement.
{"formula": "ZnV2O6", "space_group": "C2/m", "property": "lattice thermal conductivity", "of": {"temperature_K": 300}, "method": {"name": "the phonons' Boltzmann equation with three-phonon, four-phonon and isotope scattering, and wave-like tunnelling between branches, on forces from r²SCAN", "program": "The DFT code, phono3py 4.13 and FourPhonon 1.3, with our own scripts for the force constants", "known_error": "In our tests near 300 K, some in PBEsol, crystals that were too anharmonic for this method or had imaginary modes came out at 0.3 to 4 times the measured value."}, "notes": ["Wavevectors q are in the reciprocal axes of the conventional cell.", "The remaining notes are on the crystal's structure and ground state.", "A measured crystal that otherwise matches it is reported with a distortion to a lower symmetry, which the calculated one lacks.", "In our tests on thirteen oxides of pentavalent V, the gap in r²SCAN was from 13% narrower than the measured one to 30% wider, and more often wider."], "caution": "Some of these results are doubtful; see the notes after them.", "values": {"conductivity_W_per_m_K": null}, "structure": {"cell": {"a": 9.265, "b": 3.478, "c": 6.632, "beta": 110.34}, "sites": [["Zn", "2a", 0, 0, 0], ["V", "4i", 0.1959, 0, 0.6607], ["O", "4i", 0.0379, 0, 0.7276], ["O", "4i", 0.3059, 0, 0.4325], ["O", "4i", 0.3458, 0, 0.8888]], "relaxed_in": "r²SCAN", "starting_structure": "a calculated one from the Materials Project"}, "ground_state": {"method": "r²SCAN", "program": "dft", "energy_above_hull_meV_per_atom": 4, "magnetic_order": "none"}, "notes_on_the_results": {"notes": ["The conductivity isn't settled, since at 300 K the calculated widths of its phonons are on average 8.7% of their frequencies, and we trust this perturbation theory only up to 8%. The fitted force constants give no imaginary phonon.", "The solution itself came to 2.37 W/(m K), as a mean over directions. That and the figures below may be far off, and count as no values. In our tests, crystals that were too anharmonic mostly came out at 0.4 to 0.9 times their measured conductivities, but CuI at 4 times. The force constants were fitted to the forces in 158 randomly displaced supercells, with Born charges found by perturbation theory with r²SCAN.", "By direction, the solution came to 1.83 W/(m K) along a, 3.72 along b and 1.76 along c, and its principal values are 1.39, 2.00 and 3.72. The lowest lies 31° from the normal to a and b.", "The heat capacity is 2.72 MJ/(m³ K). In displacements as large as classical thermal motion's, the cubic forces are 15% of the harmonic ones. The strongest bonds set that figure, which says little of a loosely held atom. Over all the modes, most of which carry little heat, the phonons' widths are on average 8.7% of their frequencies. Four-phonon collisions make 19% of the scattering of those that carry the heat.", "Half of the heat is carried by phonons below 248 cm⁻¹, and nine tenths below 679, in a spectrum that reaches 983. Half is carried by free paths of over 1.7 nm, in modes that hold 4.8% of the heat capacity. Half is carried by phonons that are faster than 3.0 km/s, and half by those that live longer than 0.44 ps. These medians follow whichever modes still carry the heat, so more scattering can raise them. Those figures are of the mean over directions. In the worst one, half of the heat is carried by modes that hold 1.9% of the heat capacity, and the carriers' median speed that way is 1.8 km/s and their median lifetime 0.52 ps. In the best, those are 4.1%, 3.1 km/s and 0.39 ps.", "By frequency, in steps of 100 cm⁻¹ from zero, the shares of the heat are 34, 12, 7, 12, 12, 5, 8 and 4%, with 5% above 800. By branch, counted from the lowest at each wavevector, the first 6 carry 13, 12, 10, 5, 2 and 2%, and the other 21 together 57%.", "These are the 8 modes with the largest shares of the heat on this mesh of 1,050 wavevectors, each with its number of equivalent wavevectors, its frequency, speed and lifetime, and their joint share: branch 2 at q = (0, 1/15, 0), ×2, 23 cm⁻¹, 3.6 km/s, 26 ps, 2.4%; branch 1 at q = (1/5, 0, −1/7), ×2, 30 cm⁻¹, 3.5 km/s, 18 ps, 2.0%; branch 3 at q = (0, 0, 1/7), ×2, 41 cm⁻¹, 6.0 km/s, 6.5 ps, 2.0%; branch 3 at q = (1/5, 0, 0), ×2, 38 cm⁻¹, 5.1 km/s, 7.6 ps, 1.7%; branch 1 at q = (1/5, 0, 0), ×2, 15 cm⁻¹, 3.0 km/s, 22 ps, 1.7%; branch 3 at q = (1/5, 0, −1/7), ×2, 56 cm⁻¹, 6.3 km/s, 3.7 ps, 1.3%; branch 2 at q = (0, 2/15, 0), ×2, 47 cm⁻¹, 3.9 km/s, 14 ps, 1.2%; branch 2 at q = (1/5, 1/15, 0), ×4, 32 cm⁻¹, 3.0 km/s, 9.2 ps, 1.2%. The modes nearest Γ also stand for the longer waves that the mesh misses, so their shares, and those of the lowest frequencies, depend on the mesh. The four-phonon rates are sampled at random, so the lifetime and share of a mode that is scattered mostly that way can be far off.", "It would be 27% higher without four-phonon scattering, the same with one isotope of each element, and 2% lower by relaxation times, which treat every collision as resisting the flow. Tunnelling between modes gives 24% of it, or 0.57 W/(m K), which is left out of the shares of the heat above. Tunnelling isn't calculated again for any figure in grains, with one isotope or without four-phonon scattering. Our own correction for the longest sound waves, which phono3py's mesh samples poorly, gives 6% of the conductivity. In grains of 100 nm, whose walls scatter every phonon, it is 2.22 W/(m K), or 94% as much.", "At 300 K its phonons are strongly damped. Heat then also shifts their frequencies, which is left out, and can change the value by a third or more.", "A separate calculation of its harmonic spectrum, by frozen waves, found no imaginary mode at its own wavevectors."]}, "run_times": {"this_property": ["Drawing of randomly displaced supercells: 1 s on 4 vCPUs (AMD EPYC).", "r²SCAN single point, 162 runs: from 7 s (27 atoms, 2×2×2 k-mesh) to 71 s (45 atoms, 12 k-points) on 4 vCPUs (AMD EPYC), summing to 56 min.", "r²SCAN DFPT permittivity and Born charges with their ground state (9 atoms, 144 k-points, 576-point k-mesh for the field's response in a reduced basis): 64 s on 16 vCPUs (AMD EPYC).", "phono3py and FourPhonon, phonon Boltzmann transport with three-phonon scattering and randomly sampled four-phonon processes, after a fit of force constants to given forces (9 atoms, 1,050 three-phonon q-points): 6.7 min on 16 vCPUs (AMD EPYC).", "Together these used 5.8 vCPU-hours."]}}